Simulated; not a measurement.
{"formula": "Li2Mg2PdAuGa2", "space_group": "P-4m2", "property": "optical response and colour of a metal", "method": {"name": "r²SCAN", "program": "dft", "known_error": "In our tests on 21 metals, its reflectance near 633 nm missed the measured one by 4 percentage points in the median, but by 19 to 28 in copper, TiN and AuAl₂, and in an earlier test by 38 in VN."}, "notes": ["The spectrum is that of independent particles, without local fields or spin–orbit coupling. The free electrons' damping isn't calculated, but taken as 0.1 eV. The transitions between bands are smeared by 0.1 eV, and their lifetimes, which would smooth peaks and dips, are left out.", "A reflectance is a flat surface's at normal incidence, and the colour is that of its mirror reflection in daylight. They and ε are means over polarisations. The film is free-standing and has that mean ε, and the sunlight is AM1.5G. The sphere is far smaller than the wavelength, and a value for a range is a mean over photon energy. The dip is the lowest clear local minimum from 390 to 750 nm, and its place is only rough.", "The lowest plasmon is taken as the first energy at which ε₁ rises through zero with an ε₂ under 2, or under 5 if that zero is sharp. The strongest peak of energy loss can lie far higher."], "values": {"unscreened_plasma_energy_of_free_electrons_eV": 7.25, "least_unscreened_plasma_energy_over_polarisations_eV": 7.02, "polarisation_of_plasmon_and_onset": "none, as they are those of the mean ε", "lowest_plasmon_eV": 2.44, "interband_onset_eV": null, "width_of_clear_window_above_plasmon_eV": 0.0, "reflectance_percent": {"450 nm": 25, "550 nm": 71, "633 nm": 86, "650 nm": 87}, "permittivity_at_633_nm": {"ε1": -9.4, "ε2": 2.5}, "dip_in_reflectance": {"wavelength_nm": 490, "reflectance_percent": 9}, "interband_ε2": {"0.5 eV": 57, "0.75 eV": 20, "1 eV": 9.7, "1.25 eV": 5.7, "1.5 eV": 3.4, "2 eV": 1.7, "3 eV": 11, "5 eV": 5.1}, "plasmonic_quality_−ε1/ε2_at_633_nm": 3.8, "colour_CIELAB": {"L*": 84, "a*": 13, "b*": 48, "C*": 50}, "sunlight_absorbed_by_an_opaque_piece_percent": 24, "daylight_through_a_10_nm_film_percent": 76, "width_of_hyperbolic_range_eV": 0.0, "absorption_of_a_small_sphere_in_water_um2_per_um3": {"400 to 700 nm": 31, "700 to 1350 nm": 1.7}, "mean_interband_ε2_from_800_to_2500_nm": 15}, "structure": {"cell": {"a": 4.433, "c": 6.299}, "sites": [["Li", "1a", 0, 0, 0], ["Li", "1c", 0.5, 0.5, 0.5], ["Mg", "2g", 0, 0.5, 0.2445], ["Pd", "1b", 0.5, 0.5, 0], ["Au", "1d", 0, 0, 0.5], ["Ga", "2g", 0, 0.5, 0.7623]], "relaxed_in": "r²SCAN", "starting_structure": "a calculated one from the Open Quantum Materials Database"}, "ground_state": {"method": "r²SCAN", "program": "dft", "energy_above_hull_meV_per_atom": 7, "magnetic_order": "none"}, "notes_on_the_results": {"notes": ["The free electrons' plasma energy is 7.25 eV (7.4 across c and 7.0 along c). With the transitions between bands, the lowest plasmon lies at 2.44 eV, where the mean ε₁ rises through zero and ε₂, with the free electrons' part, is 1.5. By axis, the lowest plasmons are: 2.45 eV across c and 2.43 eV along c.", "Up to 8 eV, the mean ε₂ of the transitions between bands has a local peak of 17 at 3.6 eV. It is already over 1 at 0.3 eV, the lowest energy that is looked at, so no onset is given. It is over 1 at the plasmon, so no clear window, in which it would stay under 1, opens there.", "Between 0.5 and 5 eV, a small sphere of it in water absorbs with its most prominent peak at 2.27 eV, where its cross-section for each volume is 145 μm² per μm³ and ε is −3.4 + 1.7i. The sphere's plasmon needs ε₁ near −3.5 and a small ε₂."]}, "run_times": {"this_property": ["r²SCAN single point with independent-particle optics (8 atoms, 490 k-points, 245-point k-mesh for the optics, 89 bands, k·p interpolation between the k-points): 86 s on 4 vCPUs (AMD EPYC)."]}}